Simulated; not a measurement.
{"formula": "Hf3Pt12Cu", "space_group": "P4/mmm", "property": "optical response and colour of a metal", "method": {"name": "r²SCAN", "program": "dft", "known_error": "In our tests on 21 metals, its reflectance near 633 nm missed the measured one by 4 percentage points in the median, but by 19 to 28 in copper, TiN and AuAl₂, and in an earlier test by 38 in VN."}, "notes": ["The spectrum is that of independent particles, without local fields or spin–orbit coupling. The free electrons' damping isn't calculated, but taken as 0.1 eV. The transitions between bands are smeared by 0.1 eV, and their lifetimes, which would smooth peaks and dips, are left out.", "A reflectance is a flat surface's at normal incidence, and the colour is that of its mirror reflection in daylight. They and ε are means over polarisations. The film is free-standing and has that mean ε, and the sunlight is AM1.5G. The sphere is far smaller than the wavelength, and a value for a range is a mean over photon energy.", "The lowest plasmon is taken as the first energy at which ε₁ rises through zero with an ε₂ under 2, or under 5 if that zero is sharp."], "structure": {"cell": {"a": 3.983, "c": 15.812}, "sites": [["Hf", "1a", 0, 0, 0], ["Hf", "2g", 0, 0, 0.2585], ["Pt", "1c", 0.5, 0.5, 0], ["Pt", "1d", 0.5, 0.5, 0.5], ["Pt", "2h", 0.5, 0.5, 0.2526], ["Pt", "4i", 0, 0.5, 0.1268], ["Pt", "4i", 0, 0.5, 0.3797], ["Cu", "1b", 0, 0, 0.5]], "relaxed_in": "r²SCAN", "starting_structure": "a calculated one from the Alexandria database"}, "values": {"unscreened_plasma_energy_of_free_electrons_eV": 3.36, "least_unscreened_plasma_energy_over_polarisations_eV": 2.15, "polarisation_of_plasmon_and_onset": "across c", "lowest_plasmon_eV": null, "interband_onset_eV": null, "reflectance_percent": {"450 nm": 58, "550 nm": 58, "633 nm": 60, "650 nm": 60}, "permittivity_at_633_nm": {"ε1": 9.6, "ε2": 37}, "interband_ε2": {"0.5 eV": 49, "0.75 eV": 31, "1 eV": 26, "1.25 eV": 26, "1.5 eV": 25, "2 eV": 36, "3 eV": 20, "5 eV": 10}, "colour_CIELAB": {"L*": 81, "a*": 1, "b*": 1, "C*": 1}, "sunlight_absorbed_by_an_opaque_piece_percent": 43, "daylight_through_a_10_nm_film_percent": 13, "width_of_hyperbolic_range_eV": 0.0, "absorption_of_a_small_sphere_in_water_um2_per_um3": {"400 to 700 nm": 9.4, "700 to 1350 nm": 3.4}, "mean_interband_ε2_from_800_to_2500_nm": 29}, "ground_state": {"method": "r²SCAN", "program": "dft", "energy_above_hull_meV_per_atom": 0, "magnetic_order": "none"}, "notes_on_the_results": {"notes": ["The free electrons' plasma energy is 3.36 eV (3.8 across c and 2.1 along c). The plasmon is given for light polarised across c, where the crystal conducts best. That polarisation's ε₁ first rises through zero at 0.77 eV, but with an ε₂ of 28 that is too damped to count as a plasmon. That polarisation has no plasmon up to 24 eV.", "Up to 8 eV, the mean ε₂ of the transitions between bands has a local peak of 37 at 1.9 eV. For light polarised across c, the ε₂ of the transitions between bands is already over 1 at 0.3 eV, the lowest energy that is looked at, so no onset is given.", "The absorption of a small sphere of it in water has no strong, clear peak between 0.5 and 5 eV, but rises to 50 μm² per μm³ by 5 eV. The sphere's plasmon needs ε₁ near −3.5 and a small ε₂.", "From 0.51 eV to 0.77 eV, ε₁ is negative for one polarisation and positive for another, and that is the widest of several such stretches. But to count as hyperbolic it has to be larger in size than ε₂ in both, and no such range is 0.05 eV wide. Within that stretch it comes nearest at 0.69 eV, where ε is −8.4 + 31i across c and 13 + 46i along c."]}, "run_times": {"this_property": ["r²SCAN single point with independent-particle optics (16 atoms, 256 k-points, 128-point k-mesh for the optics, 309 bands, k·p interpolation between the k-points): 13 min on 4 vCPUs (Intel Xeon)."]}}